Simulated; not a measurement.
{"formula": "BaIrO3", "space_group": "Pm-3m", "property": "relaxed structure and ground state", "method": {"name": "MS2", "program": "VASP 6.6.1", "in_general": "The crystal is relaxed with density functional theory in VASP, a plane-wave PAW code, using MS2, a meta-GGA functional, with spin. DFT starts from a learned potential's guess (PET-MAD or PET-OMat) where that lies near the starting structure, and from the starting structure too where the guess goes far. A few collinear magnetic orders are tried wherever a moment survives, and the relaxation keeps the starting symmetry unless such an order lowers it. All this is at 0 K, for perfectly ordered crystals, without zero-point energy, spin–orbit coupling, a Hubbard U or long-range dispersion forces. VASP gives the energies, forces and stresses, and our own optimiser moves the atoms and the cell, with the stress corrected for the finite cutoff. In our tests, runs on one structure settled in states up to 0.17 eV per atom apart, and volumes were up to 8% too small."}, "values": {"volume_Å3_per_atom": 12.97, "density_g_per_cm3": 9.67, "formation_energy_eV_per_atom": -1.538, "band_gap_eV": 0.0, "magnetic_order": "none"}, "structure": {"cell": {"a": 4.018}, "sites": [["Ba", "1a", 0, 0, 0], ["Ir", "1b", 0.5, 0.5, 0.5], ["O", "3c", 0, 0.5, 0.5]], "relaxed_in": "MS2", "starting_structure": "a calculated one from the Materials Project", "before_relaxation": {"space_group": "Pm-3m", "cell": {"a": 4.077}, "sites": [["Ba", "1a", 0, 0, 0], ["Ir", "1b", 0.5, 0.5, 0.5], ["O", "3c", 0, 0.5, 0.5]]}}, "notes_on_the_results": {"notes": ["Relaxed BaIrO₃: space group Pm-3m, 5 atoms in the primitive cell, 12.97 Å³ per atom, 9.67 g/cm³", "Neighbours: Ba has 12 O at 2.84 Å [BaO₁₂ cuboctahedron]. Ir has 6 O at 2.01 Å [IrO₆ octahedron]. O has 2 Ir at 2.01 Å (180° apart) and 4 Ba at 2.84 Å. The shortest Ba–Ir distance is 3.48 Å.", "Formation energy: −1.538 eV per atom, from bcc Ba (space group Im-3m), fcc Ir (space group Fm-3m) and O₂ molecules.", "Magnetism: no moments.", "No state is clearly lower than this one, of those found from five collinear starts. On the structure relaxed from parallel spins, rougher runs with fewer k-points give the states these energies in meV per Ir, by the share of Ir–Ir pairs that are opposed: 1/3 at 4.02 Å (0.2 μB on Ir), −2.4; parallel (0.3 μB on Ir), −1.2; no moments, 0. With each relaxed and with the full k-points, the lowest of them lies 1.8 meV per Ir below this state, which is too little to count.", "Band gap (MS2): none, so it is a metal. The density of states at the Fermi level, averaged over about 0.1 eV, is 0.69 per eV per atom."]}, "run_times": {"this_calculation": ["The learned potential PET-MAD, first guess at the structure, which DFT may not use (5 atoms): 11 s on 4 vCPUs (AMD EPYC).", "VASP, MS2 single point, 10 runs: from 17 s (5 atoms, 256 k-points, light settings) to 9.1 min (5 atoms, 864 k-points, spin-polarised) on 4 vCPUs, summing to 33 min.", "VASP, MS2 single point (10 atoms, 432 k-points, spin-polarised): 4.8 min on 16 vCPUs (AMD EPYC).", "The learned potential PET-OMat, finite-difference Hessian to precondition DFT's relaxation, 3 runs: from 8 s (5 atoms) to 10 s (10 atoms) on 4 vCPUs (AMD EPYC), summing to 27 s.", "VASP, MS2 relaxation, 2 runs (5 atoms, 500 k-points, spin-polarised, 3 steps): 2.4 to 2.5 min each on 4 vCPUs (Intel Xeon).", "VASP, MS2 relaxation (10 atoms, 432 k-points, spin-polarised, 3 steps): 6.9 min on 16 vCPUs (AMD EPYC).", "VASP, MS2 single point with band energies (5 atoms, 686 k-points, bands at 100 k-points): 73 s on 4 vCPUs (Intel Xeon).", "Together these used 5.8 vCPU-hours."]}}